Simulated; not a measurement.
{"formula": "C18H20N2NiO4", "space_group": "P-1", "property": "relaxed structure and formation energy", "method": {"name": "r²SCAN+rVV10", "program": "dft", "known_error": "On molecular and organic crystals with hydrogen in our tests, none with a Hubbard U, it put 14 formation energies 0.1 eV per atom below their measured enthalpies, and made volumes 5% too small, on average. Its competing phases and elements may have used any of our builds. Put on one zero, their energies agreed within 0.13 meV per atom in nine of ten, but about one magnetic run in fifty ended in another state."}, "notes": ["The hull is built from a list of measured and predicted phases of these elements, in the same method. Most of those were relaxed by a learned potential and then loosely by DFT, which in a few left the potential's cell as it was.", "In our tests the cohesive energies of 22 transition metals missed by 0.4 eV per atom on average, and a compound carries its elements' errors in proportion.", "The formation energy leaves out zero-point energy, which matters with so much hydrogen.", "The cohesive energy is relative to free atoms, and not to free molecules.", "An organic compound can lie far above the hull and still keep, since its bonds change only over high barriers.", "The groups are judged by their atoms' distances, and leave out bonds to metals.", "A label such as H1 counts that element's sites, in the structure's order.", "The formation energy is relative to N₂ molecules, H₂ molecules, ferromagnetic fcc Ni, graphite and O₂ molecules.", "Our list of phases has no other structure of this formula, so none was compared."], "caution": "Some of these results are doubtful; see the notes after them.", "values": {"formation_energy_eV_per_atom": -0.185, "energy_above_hull_meV_per_atom": 210, "cohesive_energy_eV_per_atom": 4.88, "band_gap_eV": 1.81, "gap_is_direct": false, "least_direct_gap_eV": 1.84, "density_g_per_cm3": 1.69, "volume_Å3_per_atom": 8.44, "magnetic_order": "none", "covalent_groups_of_non_metals_per_formula_unit": {"C9H10NO2": 2}, "dimensions_of_bonding": 0, "is_polar": false, "nearest_neighbours_Å": {"H–O": 1.0, "H–C": 1.08, "N–C": 1.3, "C–O": 1.32, "C–C": 1.38, "Ni–O": 1.82}, "neighbours": {"N": "1 C at 1.30 Å, 1 O at 1.38 Å (C–N–O 114°) and 1 Ni at 1.87 Å", "H1, H2, H3, H5, H6, H7, H8, H9 and H10": "1 C at 1.08 to 1.10 Å", "H4": "1 O at 1.00 Å, facing 1 O at 1.57 Å (O–H···O 144°)", "Ni": "2 O at 1.82 Å and 2 N at 1.87 Å [NiO₂N₂ square]", "C1 and C6": "3 H at 1.09 to 1.10 Å and 1 C at 1.50 Å", "C2 and C9": "3 C at 1.39 to 1.50 Å", "C3, C4 and C7": "1 H at 1.08 to 1.09 Å and 2 C at 1.38 to 1.41 Å (C–C–C 121 to 123°)", "C5": "1 N at 1.30 Å and 2 C at 1.45 and 1.50 Å", "C8": "1 O at 1.32 Å and 2 C at 1.40 and 1.42 Å", "O1": "1 H at 1.00 Å and 1 N at 1.38 Å", "O2": "1 C at 1.32 Å and 1 Ni at 1.82 Å (C–O–Ni 130°)"}, "lowest_mixture_of_other_formulas": [{"formula": "C", "share_of_atoms": 0.367}, {"formula": "NH3·H2O", "space_group": "Pbca", "share_of_atoms": 0.311, "formation_energy_eV_per_atom": -0.675}, {"formula": "CH4", "space_group": "I-43m", "share_of_atoms": 0.167, "formation_energy_eV_per_atom": -0.258, "structure_is_from": "the Materials Project"}, {"formula": "H2O", "space_group": "R-3", "share_of_atoms": 0.133, "formation_energy_eV_per_atom": -1.067, "structure_is_from": "the Materials Project"}, {"formula": "Ni", "share_of_atoms": 0.022}], "energy_above_that_mixture_meV_per_atom": 210}, "measured": ["Measured at 100 K: a = 6.468 Å, b = 7.754 Å, c = 8.603 Å, α = 97.27°, β = 109.25° and γ = 96.53° (Carter et al., CrystEngComm, 2017; COD 7228220). The relaxed volume is 4.7% smaller. In the measured cell, the relaxed fractional coordinates put every atom but H within 0.06 Å of its measured place, and every H within 0.23 Å. A measured place of H is often rough, above all where it was found with X-rays, which hardly see H and put it too near the atom that it is bonded to.", "Measured: volume 8.85 Å³/atom (100 K, diffraction)."], "structure": {"cell": {"a": 6.387, "b": 7.599, "c": 8.478, "alpha": 97.71, "beta": 109.39, "gamma": 95.87}, "sites": [["N", "2i", 0.1147, 0.1035, 0.8513], ["H", "2i", 0.0333, 0.6714, 0.5155], ["H", "2i", 0.0987, 0.5997, 0.2524], ["H", "2i", 0.1442, 0.4117, 0.1273], ["H", "2i", 0.1668, 0.9908, 0.3049], ["H", "2i", 0.2331, 0.4309, 0.3503], ["H", "2i", 0.2441, 0.1693, 0.6074], ["H", "2i", 0.2666, 0.6455, 0.0432], ["H", "2i", 0.3815, 0.3825, 0.7332], ["H", "2i", 0.404, 0.8312, 0.5474], ["H", "2i", 0.4657, 0.7983, 0.2676], ["Ni", "1a", 0, 0, 0], ["C", "2i", 0.0999, 0.4544, 0.2388], ["C", "2i", 0.124, 0.6458, 0.7788], ["C", "2i", 0.1657, 0.6991, 0.6391], ["C", "2i", 0.2978, 0.6869, 0.9348], ["C", "2i", 0.3163, 0.1828, 0.8742], ["C", "2i", 0.3711, 0.2368, 0.727], ["C", "2i", 0.3731, 0.7893, 0.6562], ["C", "2i", 0.4519, 0.1672, 0.1856], ["C", "2i", 0.4886, 0.2209, 0.042], ["O", "2i", 0.0347, 0.9156, 0.3132], ["O", "2i", 0.2616, 0.075, 0.1785]], "relaxed_in": "r²SCAN+rVV10", "before_relaxation": {"source": "a measured one from the Crystallography Open Database", "space_group": "P-1", "cell": {"a": 6.468, "b": 7.754, "c": 8.603, "alpha": 97.27, "beta": 109.25, "gamma": 96.53}, "sites": [["N", "2i", 0.116, 0.1051, 0.8537], ["H", "2i", 0.0556, 0.678, 0.5378], ["H", "2i", 0.0892, 0.5788, 0.2501], ["H", "2i", 0.1305, 0.4151, 0.1372], ["H", "2i", 0.1551, 0.97, 0.3182], ["H", "2i", 0.2085, 0.4277, 0.3358], ["H", "2i", 0.2524, 0.1813, 0.6259], ["H", "2i", 0.2758, 0.6513, 0.0281], ["H", "2i", 0.3794, 0.3675, 0.7396], ["H", "2i", 0.4001, 0.8272, 0.5664], ["H", "2i", 0.4883, 0.7939, 0.2671], ["Ni", "1a", 0, 0, 0], ["C", "2i", 0.0944, 0.4521, 0.2371], ["C", "2i", 0.1291, 0.6486, 0.781], ["C", "2i", 0.1702, 0.7031, 0.6444], ["C", "2i", 0.3018, 0.6884, 0.9341], ["C", "2i", 0.3147, 0.1832, 0.8754], ["C", "2i", 0.3693, 0.2394, 0.7309], ["C", "2i", 0.3756, 0.7931, 0.662], ["C", "2i", 0.4509, 0.1644, 0.1828], ["C", "2i", 0.4867, 0.2193, 0.0423], ["O", "2i", 0.0328, 0.9122, 0.3098], ["O", "2i", 0.2604, 0.0716, 0.1758]]}}, "notes_on_the_results": {"notes": ["DFT reaches this structure both by itself and after a learned potential has taken the relaxation's first steps. No distortion of lower symmetry was looked for, except any that an order of spins or orbitals brings, so the crystal may be unstable against one.", "The strongest bonds, judged by their lengths, form separate NiC₁₈O₄N₂H₂₀ groups, and the shortest contact between those is H–H at 2.17 Å. Between atoms other than H it is C–O at 3.19 Å.", "No moments survive from a start with parallel spins.", "The band gap is indirect, from the zone-boundary point k = (0, 0.5, 0) to a point near k = (0.44, 0.33, −0.11). The least direct gap lies at the zone-boundary point k = (0, 0.5, 0). Here k is in the reciprocal axes of the conventional cell.", "In our tests on crystals of molecules, so narrow a gap in r²SCAN+rVV10 was typically 40 to 50% narrower than HSE06's."]}, "run_times": {"relaxation_and_ground_state": ["The learned potential PET-OMat, first guess at the structure, which DFT may not use (45 atoms): 25 s on 4 vCPUs (Intel Xeon).", "r²SCAN+rVV10 single point, 2 runs (45 atoms, spin-polarised): 14 s (24 k-points) and 28 s (36 k-points) on 16 vCPUs (Intel Xeon).", "r²SCAN+rVV10 relaxation, 5 runs (45 atoms): from 15 s (48 k-points, 2 steps) to 92 s (48 k-points, spin-polarised, 16 steps) on 16 vCPUs (Intel Xeon), summing to 4.4 min.", "r²SCAN+rVV10 single point with band energies, 2 runs (45 atoms, 36 k-points): 15 s (bands at 47 k-points) and 23 s (bands at 105 k-points) on 16 vCPUs (Intel Xeon).", "Together these used 93 vCPU-minutes."]}}